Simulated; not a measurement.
{"formula": "VPt12In3", "space_group": "P4/mmm", "property": "orbital make-up of the electronic states", "method": {"name": "r²SCAN, with Löwdin's projections of the states", "program": "our DFT code", "known_error": "In our tests on 61 crystals, our DFT code and VASP agreed within 0.05 eV on a centre and 1 point on a share nine times in ten, but another choice of orbitals often changes a share by 10 to 60% of itself, and typically moves a centre by 0.1 eV, or by 0.3 for an early metal's d and 0.7 for a metal's p."}, "notes": ["Our DFT code projects the states on free atoms' orbitals, made orthogonal by Löwdin's method, and our own script averages over energy, so counts and shares are approximate.", "A shell's centre is the mean energy of the middle 80% of its filled states, over all its element's atoms, and its marks are the means around their 10% and 90% points. Its count includes its share of the bonds, so a formally empty shell has one too.", "Energies are from the Fermi level, and states are counted down to −12 eV, or −17 for V 3d, In 5s and In 5p. A shell may have gaps between its marks, so its centre is a mean and needn't be a level. Weight in a distant band can pull a mark far out, and the centre too.", "Densities of states are of both spins, and are converged to about 5%, except beside narrow peaks and in dips. Those at the Fermi level are averaged over about 0.1 eV, so beside a steep edge they take in its tail.", "The rest of the states lies in shells that aren't named, such as most elements' outer s, or in no orbital, as between the atoms. Most metals' empty p shells aren't projected on, so their neighbours' counts and shares take in part of that weight.", "These states are calculated without spin–orbit coupling, which would split In 5p and Pt 5d.", "The remaining notes are on the crystal's structure and ground state.", "r²SCAN can give a metal moments that are too large, or that the real one lacks, and can choose the wrong order."], "caution": "The crystal's structure or ground state is in some doubt; see the notes after the results.", "structure": {"cell": {"a": 3.982, "c": 15.951}, "sites": [["V", "1a", 0, 0, 0], ["Pt", "1c", 0.5, 0.5, 0], ["Pt", "1d", 0.5, 0.5, 0.5], ["Pt", "2h", 0.5, 0.5, 0.2447], ["Pt", "4i", 0, 0.5, 0.1166], ["Pt", "4i", 0, 0.5, 0.3731], ["In", "1b", 0, 0, 0.5], ["In", "2g", 0, 0, 0.2478]], "relaxed_in": "r²SCAN", "starting_structure": "a calculated one from the Alexandria database"}, "values": {"filled_shells": {"V 3d": {"electrons_per_atom": 3.7, "centre_eV": -2.3, "lower_mark_eV": -5.6, "upper_mark_eV": -0.3}, "Pt 5d": {"electrons_per_atom": 9.0, "centre_eV": -3.33, "lower_mark_eV": -5.7, "upper_mark_eV": -1.0}, "In 5s": {"electrons_per_atom": 1.2, "centre_eV": -6.37, "lower_mark_eV": -9.2, "upper_mark_eV": -0.7}, "In 5p": {"electrons_per_atom": 2.1, "centre_eV": -4.76, "lower_mark_eV": -7.7, "upper_mark_eV": -1.6}}, "states_at_the_fermi_level_per_eV_per_atom": 0.72, "mean_states_per_eV_per_atom_in_ranges_from_the_fermi_level": {"−1.5 to 0 eV": 0.89, "−0.3 to 0 eV": 0.84, "0 to 0.3 eV": 0.53, "0 to 1.5 eV": 0.44}, "shares_at_the_fermi_level_percent": {"Pt 5d": 81, "V 3d": 10, "In 5s": 2, "In 5p": 2, "the rest": 5}, "states_at_the_fermi_level_per_eV_per_atom_of_its_element": {"V 3d": 1.1, "Pt 5d": 0.78, "In 5s": 0.086, "In 5p": 0.083}}, "ground_state": {"method": "r²SCAN", "program": "our DFT code", "energy_above_hull_meV_per_atom": 0, "magnetic_order": "ferromagnetic", "kind_of_order_is_decided_in_this_method": false}, "notes_on_the_results": {"notes": ["Within 1.5 eV of the Fermi level the density of states, per eV and atom and averaged over about 0.1 eV, is highest (1.39) at the lower end of that range. Within 1.5 eV of the Fermi level it is lowest (0.20) at +0.65 eV.", "The remaining notes are on the crystal's structure and ground state.", "The magnetic order is undecided, since the lowest states are too close to rank with confidence."]}, "run_times": {"this_property": ["Our DFT code, r²SCAN single point with density of states, 3 runs (16 atoms, 1,445-point k-mesh for the density of states, spin-polarised): from 67 s (243 k-points) to 5.7 min (784 k-points) on 16 vCPUs, summing to 11 min."]}}